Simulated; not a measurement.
{"formula": "Ca6Ni2Cu", "space_group": "Immm", "property": "plasma frequency and Fermi velocity", "method": {"name": "r²SCAN", "program": "The DFT code and BoltzTraP2 26.3.1", "known_error": "In our tests on 28 metals, its plasma frequencies missed the measured ones by 13% in the median and were mostly too high, most of all in the magnets Fe and FeSn, at 1.7 and 2.6 times the measured."}, "notes": ["BoltzTraP2 interpolated the bands from 216 irreducible k-points. The sums over the Fermi surface are at 300 K, without spin–orbit coupling. The plasma frequency is Drude's, unscreened. All electrons are taken to have one mean free path λ, which isn't calculated. Correlations that make electrons heavier are left out."], "structure": {"cell": {"a": 9.675, "b": 9.87, "c": 10.413}, "sites": [["Ca", "8l", 0, 0.3033, 0.22], ["Ca", "8m", 0.1935, 0, 0.176], ["Ca", "8n", 0.2919, 0.319, 0], ["Ni", "4g", 0, 0.1184, 0], ["Ni", "4i", 0, 0, 0.3904], ["Cu", "2b", 0, 0.5, 0.5], ["Cu", "2d", 0.5, 0, 0.5]], "relaxed_in": "r²SCAN", "starting_structure": "a calculated one from the Alexandria database"}, "values": {"plasma_frequency_eV": 2.44, "rms_fermi_velocity_1e5_m_per_s": 3.17, "resistivity_times_mean_free_path_1e-16_ohm_m2": 27.7, "lowest_plasma_frequency_eV": 2.37, "highest_plasma_frequency_eV": 2.5, "resistivity_times_mean_free_path_along_best_axis_1e-16_ohm_m2": 25.7, "resistivity_times_mean_free_path_along_worst_axis_1e-16_ohm_m2": 30.0}, "ground_state": {"method": "r²SCAN", "program": "dft", "energy_above_hull_meV_per_atom": 86, "magnetic_order": "none"}, "notes_on_the_results": {"notes": ["The plasma frequency is 2.50 eV along a, 2.44 along c and 2.37 along b, with a root mean square of 2.44. On their own k-mesh, these sums have 0.63 states per eV and atom at the Fermi level.", "The resistivity times λ is 25.7 × 10⁻¹⁶ Ω m² along a, 27.7 along c and 30.0 along b, with a harmonic mean of 27.7."]}, "run_times": {"this_property": ["r²SCAN single point with band energies, 5 runs (18 atoms, 96 k-points): from 23 s (bands at 38 k-points) to 1.9 min (bands at 216 k-points) on 16 vCPUs (Intel Xeon), summing to 6.0 min.", "BoltzTraP2, band interpolation and Boltzmann transport, 3 runs (18 atoms): from 2 s (9 bands, 89 irreducible k-points) to 3 s (9 bands, 216 irreducible k-points) on 4 vCPUs (AMD EPYC), summing to 8 s.", "Together these used 96 vCPU-minutes."]}}